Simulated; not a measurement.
{"formula": "BaAuTeF", "space_group": "P4/nmm", "property": "band gap", "method": {"name": "HSE06, without phonons or spin–orbit coupling, but for the values that name the coupling", "program": "dft", "known_error": "In our tests on 150 semiconductors to which it gave 1 to 4 eV, HSE06 missed the measured gap by 0.3 eV on average, and was up to about 1 eV too narrow in ionic ones."}, "notes": ["The change that spin–orbit coupling makes to the gap is from HSE06 made self-consistent with it.", "In our tests on 16 gaps under 4 eV, HSE06 with the coupling was 0.2 eV narrower than measured on average, and it can be 1 eV narrower in an ionic crystal."], "structure": {"origin_choice": 2, "cell": {"a": 4.563, "c": 9.161}, "sites": [["Ba", "2c", 0.25, 0.25, 0.3486], ["Au", "2a", 0.75, 0.25, 0], ["Te", "2c", 0.25, 0.25, 0.8128], ["F", "2b", 0.75, 0.25, 0.5]], "relaxed_in": "r²SCAN+rVV10", "starting_structure": "a calculated one from the Alexandria database"}, "values": {"band_gap_eV": 1.46, "gap_type": "direct", "valence_top_at": "Γ", "conduction_bottom_at": "Γ", "least_direct_gap_eV": 1.46, "band_gap_with_spin_orbit_eV": 1.33, "least_direct_gap_with_spin_orbit_eV": 1.33}, "ground_state": {"method": "r²SCAN+rVV10", "program": "dft", "energy_above_hull_meV_per_atom": 56, "band_gap_eV": 0.88, "band_gap_with_spin_orbit_eV": 0.83, "magnetic_order": "none"}, "run_times": {"this_property": ["HSE06 single point, 2 runs (8 atoms): 7 s (18 k-points) and 11 s (72 k-points) on 16 vCPUs (AMD EPYC).", "HSE06+SOC single point (8 atoms, 18 k-points): 18 s on 16 vCPUs (AMD EPYC).", "Together these used 9.6 vCPU-minutes."]}}